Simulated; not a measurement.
{"formula": "Eu2Zn2P3", "space_group": "C2/m", "property": "magnetic ordering temperature, exchange couplings and magnons", "method": {"name": "r²SCAN+U (U = 5.4 eV on Eu) linear response, with a classical Monte Carlo", "program": "The DFT code and UppASD 6.0.2"}, "notes": ["These values belong to the calculated collinear order, which may well not be the real one, and another order would have others.", "The spins are turned slightly, with all the electrons free to relax, and the energy is mapped on E = −Σ J e·e over pairs of unit vectors, so a positive J favours parallel spins.", "The model leaves out anisotropy, which can hold a collinear order against a small gain.", "The Curie–Weiss temperature is much rougher than an ordering temperature, and can have the wrong sign where couplings compete.", "A coupling's neighbours are the number of such pairs that an atom of its first site has, on average.", "An element's sites are numbered as they come in the structure.", "The remaining notes are on the crystal's structure and ground state.", "r²SCAN can make the volume of a compound of divalent Eu 5% too small.", "r²SCAN can choose the wrong magnetic order in a metal."], "caution": "Some of these results are doubtful; see the notes after them.", "values": {"curie_temperature_K": null, "mean_field_temperature_K": null, "curie_weiss_temperature_K": 40, "model_keeps_the_order": false, "magnon_bandwidth_meV": null, "mean_spins_with_what_they_induce_μB": {"Eu1": 7.0, "Eu2": 7.0}, "chief_couplings": [{"pair": "Eu1–Eu2", "distance_Å": 3.59, "neighbours": 1, "J_meV": 4.07}, {"pair": "Eu1–Eu2", "distance_Å": 4.17, "neighbours": 1, "J_meV": 0.56}, {"pair": "Eu1–Eu2", "distance_Å": 5.44, "neighbours": 2, "J_meV": 0.48}, {"pair": "Eu2–Eu2", "distance_Å": 4.04, "neighbours": 2, "J_meV": 1.64}, {"pair": "Eu2–Eu2", "distance_Å": 4.1, "neighbours": 2, "J_meV": 1.43}, {"pair": "Eu1–Eu1", "distance_Å": 4.08, "neighbours": 1, "J_meV": 0.94}, {"pair": "Eu1–Eu1", "distance_Å": 4.1, "neighbours": 2, "J_meV": 1.22}, {"pair": "Eu1–Eu1", "distance_Å": 4.36, "neighbours": 2, "J_meV": 0.61}, {"pair": "Eu1–Eu1", "distance_Å": 5.78, "neighbours": 2, "J_meV": -1.02}]}, "structure": {"cell": {"a": 15.428, "b": 4.095, "c": 11.436, "beta": 126.58}, "sites": [["Eu", "4i", 0.1068, 0, 0.4502], ["Eu", "4i", 0.2299, 0, 0.8332], ["Zn", "4i", 0.0906, 0, 0.1527], ["Zn", "4i", 0.4567, 0, 0.1828], ["P", "4i", 0.1117, 0, 0.9599], ["P", "4i", 0.3483, 0, 0.7026], ["P", "4i", 0.4274, 0, 0.38]], "relaxed_in": "r²SCAN", "starting_structure": "a measured one from the Crystallography Open Database"}, "ground_state": {"method": "r²SCAN", "program": "dft", "energy_above_hull_meV_per_atom": 0, "magnetic_order": "ferromagnetic"}, "notes_on_the_results": {"notes": ["Europium's couplings are weak, so they can be sensitive to the PAW data, to the U, and to the orbitals on which that acts, which here are orthogonalised pseudo-atomic ones.", "In this calculation it is a metal.", "All of one atom's couplings add up to: Eu1 +8.90, Eu2 +11.9 meV. The model fades them out between 7 and 14 Å, and each sum is of the faded ones, though the chief couplings are given whole.", "Cooled in UppASD, the model ends in a spiral with a period of about 18 Å, 0.12 meV per spin below this order. That gain is 2.2% of the cooled state's energy. In that state the Eu1–Eu1 pairs at 5.78 Å that are parallel in this order have a mean cosine of −0.46, and the Eu2–Eu2 pairs at 7.79 Å that are parallel in this order have a mean cosine of −0.49.", "In a classical Monte Carlo (UppASD) the cooled state orders at 21 K, against 42 K in mean field. Since that state isn't the collinear order that was calculated, neither of its temperatures is given as a value. Couplings from small turns may not hold so far from the calculated order, so they suggest only that turning some spins would lower it.", "The response is on a k-mesh of 108 points, with a smearing of 0.05 eV. The DFT code warned that this mesh is coarse for partly filled bands, so the couplings may be far off.", "The remaining notes are on the crystal's structure and ground state.", "r²SCAN puts europium's filled 4f states too high, which often closes a gap, and then makes its magnetic order unreliable. In that functional the crystal's electrons nearly fill whole bands, so the real one may well be a semiconductor."]}, "run_times": {"this_property": ["r²SCAN+U single point (14 atoms, 81 k-points, spin-polarised, light settings): 12 s on 16 vCPUs (AMD EPYC).", "r²SCAN+U single point with exchange couplings (14 atoms, 108 k-points, spin-polarised): 6.5 min on 16 vCPUs (Intel Xeon).", "UppASD, classical Heisenberg Monte Carlo temperature scan with the model's ground state (4 spins and 316 couplings per cell, supercells of some thousands of spins): 8.6 min on 2 vCPUs (AMD EPYC).", "Together these used 2.1 vCPU-hours."]}}